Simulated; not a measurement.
{"film": "amorphous In–Ga–Zn oxide (In:Ga:Zn = 3:2:1)", "defect": "one added H", "method": "Plane-wave PAW DFT in VASP 6.6.1, with the potentials In_d, Ga_d_GW, Zn, O and H, at 450 eV, in a periodic amorphous cell of about 72 metal atoms, made self-consistent at the one k-point (¼, ¼, ¼). Each run begins with a rough one in PBEsol, which in a charged cell gives a BRMIX warning, as it starts from neutral atoms. Every run is a single point at a structure that r²SCAN relaxed in our DFT code, in a cell that a learned potential had quenched. A defect's structure is a minimum from a search about one site. It needn't be the lowest there, nor its charge the stable one. The cell has one defect for about 100 O, and a uniform background cancels any charge. Its O are matched to the perfect film's by the least movement, which also names any vacant site, and a distance from the defect is from the nearest of that site and its H. r²SCAN and LAK are meta-GGAs, and HSE06 is a screened hybrid. A quadrupole coupling, as NMR sees it, is C_Q = eQV_zz/h, where V_zz is the largest principal value in size of the electric field gradient at the nucleus, with the atoms at rest and no spin. η is that tensor's asymmetry, from 0 to 1, and near 1 the sign of C_Q means little. Q is 2.85783 for ²H, −25.58 for ¹⁷O, 772 for ¹¹⁵In, 107 for ⁷¹Ga and 122 for ⁶⁷Zn, in mb (Pyykkö, Mol. Phys. 116, 1328, 2018), the last good to 8%. The cores are frozen, so their polarisation is left out. The atoms described are any H, any hydroxyl's O, the nearest metal to any H on metal and, where electrons are trapped, the nearby metal or pair of metals whose spheres gain most s electrons in r²SCAN. Beside an H, those must also match the metals that hold the electrons in our DFT code. If that leaves no O or no metal, the most changed one is added, which is that within 4 Å whose 1s level the defect moves most, up or down. In, Ga and Zn count as bonded to O within 2.65, 2.35 and 2.5 Å, and to H within 2.45, 2.2 and 2.25, and H to O within 1.3.", "film's_making": "The film is modelled by 8 cubic, periodic and stoichiometric cells of 174 atoms, with no surface and no hydrogen of their own. A learned potential cooled each from a melt, at 10 K/ps from 1,900 to 700 K, at no pressure. r²SCAN relaxed the cells to zero pressure, though a cube keeps a shear stress of about 1 GPa, and aged them: it put a vacancy (neutral, and +2) or a proton at each O, or a hydride beside each metal atom, relaxed, undid that and relaxed again, and kept any form that was over 0.04 eV lower with no O–O or metal–metal bond. A wider search can still find lower ones. A sputtered or ALD film isn't made so, and its structure may differ.", "known_errors": "Against PySCF's r²SCAN with all electrons in 11 small molecules, the gradients at In, Ga and Zn were on average 10 to 12% too small with the usual potentials, and 2 to 4% with semicore ones, which free the next s and p shells. With either they were about 4% too small at O, and 3% too large at H. In four cells of amorphous InGaZnO₄, semicore potentials raised In's by 10%, Ga's by 9% and Zn's by 4%. No value here is corrected for that. In five defects' cells with the usual potentials, a cutoff of 600 eV or four k-points moved an element's in r²SCAN by under 1% on average. No larger cell was tried, and no second code has repeated a film.", "lab_check": "Against seven measured couplings of Zn, Ga and O in crystalline oxides and hydroxides, r²SCAN's median miss was 20%, which misses our bar of 15%, LAK's 20% and HSE06's 18%. r²SCAN's were 20 to 26% too small at three Ga, 43% at the one Zn, and up to 17% too large at three O. With semicore potentials, which we tried afterwards, its median miss was 18%. We found none at In or H, or in a film.", "series": "Quadrupole couplings: added H atoms in amorphous In–Ga–Zn oxide (In:Ga:Zn = 3:2:1)", "cell": {"name": "cell 5, site 109", "atoms_with_no_defect": "In36 Ga24 Zn12 O102", "side_Å": 12.98, "film's_density_g/cm³": 6.15}, "charge": "−1", "hydrogen_is": "a hydroxyl", "atoms_within_4_Å_of_the_defect_or_described_below,_by_their_numbers_in_this_cell,_xyz_in_Å": "H 174: 0.00 0.00 0.00; O 124: 0.57 -0.43 0.73; O 98: -0.67 0.77 -1.23; Ga 39: 2.15 0.83 0.36; Ga 46: -1.99 1.51 -0.26; O 166: 2.29 -0.11 -1.21; In 26: 0.58 -2.58 0.05; O 99: -1.57 1.43 1.59; O 106: 1.13 2.45 0.39; In 6: 0.30 2.47 -1.82; In 7: 1.26 -1.00 2.82; Ga 48: -1.74 0.00 2.81; O 159: 0.14 -2.84 -2.00; O 109: 2.87 0.23 2.05; In 15: 0.18 2.58 2.42; O 141: -0.79 -1.51 3.22; O 94: 0.56 0.85 3.59; O 163: -3.66 1.03 -0.82; O 72: -1.88 3.40 -0.51; In 17: 2.10 0.08 -3.33; O 133: 0.07 -0.45 -3.91; O 74: 2.69 -2.85 -0.57; In 13: -0.43 -3.61 2.59", "about_this_form": ["A wider search in r²SCAN has since found a lower form at this site and charge.", "Its H is bonded as at charge +1, and metals nearby trap the two further electrons. Except in Ga-rich films with no In, such forms nearly always lie over their site's form at +1 in HSE06, even with the Fermi level at the conduction edge.", "The film doesn't go back once this defect is undone, so its changes include a lasting rearrangement."], "nuclei": [{"nucleus": "²H of atom 174", "is": "a hydroxyl's H", "neighbours_(and_how_many_O_each_metal_has)": "nearest O at 1.021 and 1.60 Å; its O has Ga at 2.05 Å (5 O), In at 2.25 Å (3 O), In at 2.28 Å (6 O)", "C_Q_MHz": {"r²SCAN": 0.158, "LAK": 0.154, "HSE06": 0.158}, "η": {"r²SCAN": 0.09, "LAK": 0.09, "HSE06": 0.09}}, {"nucleus": "¹⁷O of atom 124", "is": "a hydroxyl's O", "neighbours_(and_how_many_O_each_metal_has)": "Ga at 2.05 Å (5 O), In at 2.25 Å (3 O), In at 2.28 Å (6 O); H at 1.021 Å", "from_the_defect_Å": 1.02, "in_the_perfect_film": "In at 2.05 Å (4 O), In at 2.11 Å (6 O), In at 2.28 Å (6 O)", "moved_from_there_Å": 1.56, "in_the_perfect_film_in_r²SCAN": {"C_Q_MHz": 4.94, "η": 0.6}, "C_Q_MHz": {"r²SCAN": -5.17, "LAK": -5.38, "HSE06": -5.22}, "η": {"r²SCAN": 0.94, "LAK": 0.84, "HSE06": 0.93}}, {"nucleus": "¹¹⁵In of atom 26", "is": "a metal with a share of the trapped electrons", "neighbours": "O at 2.11, 2.22 and 2.25 Å; nearest metal In at 2.92 Å", "from_the_defect_Å": 2.64, "in_the_perfect_film": "O at 2.04, 2.05, 2.13 and 2.13 Å; nearest metal Ga at 3.27 Å", "moved_from_there_Å": 1.56, "s_electrons_gained_in_r²SCAN": 0.21, "in_the_perfect_film_in_r²SCAN": {"C_Q_MHz": 262, "η": 0.41}, "C_Q_MHz": {"r²SCAN": -338, "LAK": -353, "HSE06": -359}, "η": {"r²SCAN": 0.32, "LAK": 0.29, "HSE06": 0.3}}, {"nucleus": "¹¹⁵In of atom 13", "is": "a metal with a share of the trapped electrons", "neighbours": "O at 2.16, 2.17, 2.21, 2.22 and 2.28 Å; nearest metal In at 2.92 Å", "from_the_defect_Å": 4.47, "in_the_perfect_film": "O at 2.11, 2.16, 2.20, 2.26, 2.27 and 2.28 Å; nearest metal In at 3.00 Å", "moved_from_there_Å": 0.11, "s_electrons_gained_in_r²SCAN": 0.06, "in_the_perfect_film_in_r²SCAN": {"C_Q_MHz": 174, "η": 0.68}, "C_Q_MHz": {"r²SCAN": -95, "LAK": -103, "HSE06": -103}, "η": {"r²SCAN": 0.69, "LAK": 0.6, "HSE06": 0.7}}], "other_atoms_within_4_Å": {"columns": "the atom (and its neighbours), its distance from the defect in Å, C_Q in MHz in the perfect film in r²SCAN, the same here in r²SCAN, LAK and HSE06, and η here in r²SCAN", "rows": ["O 98 (InGa, was In2Ga) 1.60 5.86 4.42 4.21 4.64 0.56", "Ga 39 (5 O, was 4 O) 2.33 9.9 -11.0 -11.3 -11.4 0.29", "Ga 46 (4 O) 2.51 16.6 18.6 18.6 19.4 0.84", "O 166 (InGa2, was In2Ga2) 2.59 3.57 5.53 5.25 5.68 0.53", "O 99 (InGa2) 2.65 5.39 5.36 5.12 5.49 0.51", "O 106 (In3Ga) 2.72 3.05 2.56 2.48 2.61 0.15", "In 6 (5 O, was 6 O) 3.09 -220 -347 -345 -368 0.60", "In 7 (6 O) 3.25 219 249 248 261 0.47", "Ga 48 (4 O, was 5 O) 3.30 -16.8 -17.4 -17.7 -18.2 0.28", "O 159 (In3) 3.47 4.77 5.44 5.16 5.66 0.61", "O 109 (InGa2Zn) 3.54 3.71 2.78 2.53 2.98 0.06", "In 15 (6 O) 3.54 -173 -193 -193 -203 0.27", "O 141 (In2Ga, was In2GaZn) 3.64 -3.47 -4.35 -4.14 -4.52 0.72", "O 94 (In2Ga, was In2Ga2) 3.73 2.37 1.95 1.86 2.03 0.80", "O 163 (In2GaZn) 3.89 -3.89 -3.41 -3.24 -3.52 0.50", "O 72 (In2GaZn, was In3GaZn) 3.92 3.08 2.57 2.46 2.70 0.83", "In 17 (6 O) 3.94 -272 -186 -184 -194 0.82", "O 133 (In2Ga) 3.94 5.39 5.71 5.37 5.93 0.15", "O 74 (In3Ga, was In2Ga) 3.96 2.23 -2.02 -1.88 -2.10 0.86"]}, "run_times": ["r²SCAN ground state, with core levels and field gradients, in VASP, 2 runs (174 to 175 atoms): 596 to 678 s each on 16 vCPUs (Intel Xeon).", "LAK ground state, with core levels and field gradients, in VASP (175 atoms): 991 s on 16 vCPUs (AMD EPYC).", "HSE06 ground state, with core levels and field gradients, in VASP (175 atoms): 3,010 s on 16 vCPUs (Intel Xeon)."]}